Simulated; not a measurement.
{"formula": "AgCuScF6", "space_group": "C2/c", "property": "relaxed structure and formation energy", "method": {"name": "r²SCAN", "program": "dft", "known_error": "On oxides and halides in our tests, it missed measured formation enthalpies by 0.07 eV per atom and volumes by 1% on average. Its competing phases and elements may have used any of our builds. Put on one zero, their energies agreed within 0.13 meV per atom in nine of ten, but about one magnetic run in fifty ended in another state."}, "notes": ["A learned potential took the relaxation's first steps, and DFT finished it. No distortion of lower symmetry was looked for, except any that an order of spins or orbitals brings, so the crystal may be unstable against one.", "The hull is built from a list of measured and predicted phases of these elements, in the same method. Most of those were relaxed by a learned potential and then loosely by DFT, which in a few left the potential's cell as it was.", "In our tests the cohesive energies of 22 transition metals missed by 0.4 eV per atom on average, and a compound carries its elements' errors in proportion.", "A label such as F1 counts that element's sites, in the structure's order.", "Our list of phases has no other structure of this formula, so none was compared.", "r²SCAN can choose the wrong magnetic order, or give one to a crystal that really has none."], "caution": "Some of these results are doubtful; see the notes after them.", "structure": {"cell": {"a": 5.603, "b": 9.138, "c": 10.1, "beta": 91.35}, "sites": [["Ag", "4a", 0, 0, 0], ["Cu", "4e", 0, 0.3321, 0.25], ["Sc", "4e", 0, 0.6704, 0.25], ["F", "8f", 0.1294, 0.491, 0.3542], ["F", "8f", 0.1575, 0.1879, 0.8695], ["F", "8f", 0.1822, 0.1855, 0.3462]], "relaxed_in": "r²SCAN", "before_relaxation": {"source": "a calculated one from the Alexandria database", "space_group": "P-31c", "cell": {"a": 5.477, "c": 10.175}, "sites": [["Ag", "2b", 0, 0, 0], ["Cu", "2c", "1/3", "2/3", 0.25], ["Sc", "2d", "2/3", "1/3", 0.25], ["F", "12i", 0.0036, 0.3671, 0.6424]]}}, "values": {"formation_energy_eV_per_atom": -2.708, "energy_above_hull_meV_per_atom": 60, "cohesive_energy_eV_per_atom": 4.49, "band_gap_eV": 1.06, "gap_is_direct": false, "least_direct_gap_eV": 1.1, "density_g_per_cm3": 4.24, "volume_Å3_per_atom": 14.36, "magnetic_order": "antiferromagnetic", "kind_of_order_is_decided_in_this_method": false, "net_moment_μB_per_formula_unit": 0.0, "dimensions_of_bonding": 3, "is_polar": false, "nearest_neighbours_Å": {"Cu–F": 1.92, "Sc–F": 1.97, "Ag–F": 2.35}, "neighbours": {"Ag": "6 F (2 at 2.35, 2 at 2.52 and 2 at 2.53 Å) [AgF₆ octahedron]", "Cu": "6 F (2 at 1.92, 2 at 1.93 and 2 at 2.30 Å) [CuF₆ octahedron, uneven bonds, angles 77 to 97°]", "Sc": "6 F (2 at 1.97, 2 at 2.05 and 2 at 2.07 Å) [ScF₆ octahedron, angles 75 to 98°]", "F1": "1 Cu at 1.92 Å, 1 Sc at 2.07 Å (Cu–F–Sc 101°) and 1 Ag at 2.52 Å", "F2": "1 Sc at 1.97 Å, 1 Cu at 2.30 Å and 1 Ag at 2.35 Å", "F3": "1 Cu at 1.93 Å, 1 Sc at 2.05 Å (Cu–F–Sc 105°) and 1 Ag at 2.53 Å"}, "shortest_distances_of_other_pairs_Å": {"Cu–Sc": 3.09, "Ag–Sc": 3.93, "Ag–Cu": 3.95}, "lowest_mixture_of_other_formulas": [{"formula": "AgCuF3", "space_group": "P-1", "share_of_atoms": 0.556, "formation_energy_eV_per_atom": -1.578, "structure_is_from": "the Materials Project"}, {"formula": "ScF3", "space_group": "Pm-3m", "share_of_atoms": 0.444, "formation_energy_eV_per_atom": -4.256, "structure_is_from": "the Materials Project"}], "energy_above_that_mixture_meV_per_atom": 60}, "notes_on_the_results": {"notes": ["The crystal's relaxation began in space group P-31c with 18 atoms in the primitive cell, and didn't keep that symmetry.", "Through its 6 F, Ag shares corners with 6 Cu and 6 Sc. Through its 6 F, Cu shares edges with 3 Sc, and corners with 6 Ag. Through its 6 F, Sc shares edges with 3 Cu, and corners with 6 Ag.", "The formation energy is relative to fcc Ag, fcc Cu, hcp Sc (ferromagnetic in r²SCAN, unlike the real metal; the moments lower that metal by about 40 meV per Sc atom) and F₂ molecules.", "The magnetic order is undecided, since the lowest states are too close to rank with confidence.", "The gap depends on the order: in r²SCAN and on the same k-points, another state, with a net moment of 1.0 μB per formula unit, has a gap that is 0.08 eV narrower.", "Against the structure on which the magnetic orders were first compared, the lowest one's relaxation strains the crystal by up to 4.1% and shifts atoms by up to 0.18 Å.", "The band gap is indirect, from Γ to a point near k = (0.29, 1, −0.33). The least direct gap lies at the zone-boundary point k = (0, 1, 0.5). Here k is in the reciprocal axes of the conventional cell.", "Without a U, the gap in r²SCAN of a compound with moments on an open d shell can be several times too narrow."]}, "run_times": {"relaxation_and_ground_state": ["The learned potential PET-MAD, first guess at the structure, which DFT may not use (18 atoms): 11 s on 4 vCPUs (Intel Xeon).", "r²SCAN single point, 3 runs (18 atoms): from 11 s (144 k-points, light settings) to 14 s (48 k-points, spin-polarised) on 4 vCPUs (AMD EPYC), summing to 37 s.", "r²SCAN single point, 16 runs (spin-polarised): from 7 s (18 atoms, 75 k-points, light settings) to 52 s (36 atoms, 72 k-points, light settings) on 16 vCPUs (AMD EPYC), summing to 6.3 min.", "r²SCAN relaxation, 8 runs (spin-polarised): from 19 s (18 atoms, 196 k-points, 6 steps) to 2.4 min (36 atoms, 45 k-points, 13 steps) on 16 vCPUs (AMD EPYC), summing to 8.8 min.", "r²SCAN single point, 2 runs (spin-polarised, light settings): 47 s (18 atoms, 144 k-points) and 63 s (36 atoms, 72 k-points) on 16 vCPUs (AMD EPYC).", "r²SCAN single point with band energies, 2 runs (18 atoms, 180 k-points, spin-polarised): 55 s (bands at 123 k-points) and 63 s (bands at 52 k-points) on 16 vCPUs (AMD EPYC).", "Together these used 5.1 vCPU-hours."]}}